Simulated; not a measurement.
{"formula": "RbCOF3", "space_group": "P2_1/c", "property": "relaxed structure and formation energy", "method": {"name": "r²SCAN", "program": "dft", "known_error": "On oxides and halides in our tests, it missed measured formation enthalpies by 0.07 eV per atom and volumes by 1% on average. Its competing phases and elements may have used any of our builds. Put on one zero, their energies agreed within 0.13 meV per atom in nine of ten, but about one magnetic run in fifty ended in another state."}, "notes": ["The hull is built from a list of measured and predicted phases of these elements, in the same method. Most of those were relaxed by a learned potential and then loosely by DFT, which in a few left the potential's cell as it was.", "A label such as F1 counts that element's sites, in the structure's order.", "The formation energy is relative to bcc Rb, graphite, O₂ molecules and F₂ molecules.", "Our list of phases has no other structure of this formula, so none was compared.", "The gap of a halide in r²SCAN is typically 25 to 35% too narrow, by our tests."], "structure": {"cell": {"a": 5.709, "b": 7.339, "c": 8.872, "beta": 90.86}, "sites": [["Rb", "4e", 0.2294, 0.1573, 0.1751], ["C", "4e", 0.2396, 0.7, 0.0746], ["O", "4e", 0.0628, 0.7073, 0.5873], ["F", "4e", 0.2659, 0.6038, 0.9396], ["F", "4e", 0.2769, 0.5634, 0.1852], ["F", "4e", 0.4574, 0.702, 0.5845]], "relaxed_in": "r²SCAN", "before_relaxation": {"source": "a calculated one from the Materials Project", "space_group": "P2_1/c", "cell": {"a": 5.743, "b": 7.438, "c": 9.013, "beta": 90.17}, "sites": [["Rb", "4e", 0.2434, 0.1574, 0.1789], ["C", "4e", 0.2275, 0.7034, 0.0667], ["O", "4e", 0.0541, 0.7019, 0.5815], ["F", "4e", 0.2583, 0.6137, 0.9281], ["F", "4e", 0.2585, 0.5594, 0.1722], ["F", "4e", 0.4526, 0.7036, 0.5816]]}}, "values": {"formation_energy_eV_per_atom": -2.146, "energy_above_hull_meV_per_atom": 0, "cohesive_energy_eV_per_atom": 4.45, "band_gap_eV": 7.17, "gap_is_direct": false, "least_direct_gap_eV": 7.18, "density_g_per_cm3": 3.05, "volume_Å3_per_atom": 15.49, "magnetic_order": "none", "dimensions_of_bonding": 3, "is_polar": false, "nearest_neighbours_Å": {"C–O": 1.22, "C–F": 1.4, "Rb–O": 2.87}, "neighbours": {"Rb": "3 O (1 at 2.87, 1 at 2.88 and 1 at 2.94 Å) and 7 F at 2.95 to 3.24 Å [2 more F at 3.47 to 3.54 Å]", "C": "1 O at 1.22 Å and 3 F (1 at 1.40, 1 at 1.42 and 1 at 1.44 Å)", "O": "1 C at 1.22 Å and 3 Rb (1 at 2.87, 1 at 2.88 and 1 at 2.94 Å)", "F1": "1 C at 1.40 Å and 1 Rb at 3.03 Å", "F2": "1 C at 1.42 Å and 3 Rb (1 at 2.99, 1 at 3.14 and 1 at 3.24 Å)", "F3": "1 C at 1.44 Å and 3 Rb (2 at 2.95 and 1 at 3.05 Å)"}, "shortest_distances_of_other_pairs_Å": {"Rb–C": 3.47}, "lowest_mixture_of_other_formulas": [{"formula": "CF4", "space_group": "C2/c", "share_of_atoms": 0.417, "formation_energy_eV_per_atom": -2.006, "structure_is_from": "the Materials Project"}, {"formula": "RbF", "space_group": "Fm-3m", "share_of_atoms": 0.333, "formation_energy_eV_per_atom": -2.87, "structure_is_from": "the Materials Project"}, {"formula": "CO2", "space_group": "Pa-3", "share_of_atoms": 0.25, "formation_energy_eV_per_atom": -1.365, "structure_is_from": "the Materials Project"}], "energy_above_that_mixture_meV_per_atom": -12}, "notes_on_the_results": {"notes": ["DFT reaches this structure both by itself and after a learned potential has taken the relaxation's first steps. No distortion of lower symmetry was looked for, except any that an order of spins or orbitals brings, so the crystal may be unstable against one.", "No moments survive from a start with parallel spins.", "The band gap is indirect, from a point near k = (0.29, 0.33, 0.28) to Γ. The least direct gap lies at Γ. Here k is in the reciprocal axes of the conventional cell."]}, "run_times": {"relaxation_and_ground_state": ["The learned potential PET-MAD, first guess at the structure, which DFT may not use (24 atoms): 18 s on 4 vCPUs (AMD EPYC).", "r²SCAN single point, 2 runs (24 atoms, 24 k-points, spin-polarised): 30 to 31 s each on 4 vCPUs (Intel Xeon).", "r²SCAN single point (24 atoms, 112 k-points): 10 s on 16 vCPUs (AMD EPYC).", "r²SCAN relaxation, 2 runs (24 atoms, 24 k-points, 6 steps): 8 to 10 s each on 16 vCPUs (AMD EPYC).", "r²SCAN single point with band energies, 2 runs (24 atoms, 24 k-points): 6 s (bands at 26 k-points) and 8 s (bands at 77 k-points) on 16 vCPUs (AMD EPYC).", "Together these used 16 vCPU-minutes."]}}